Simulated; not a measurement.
{"formula": "CdGeAsP", "space_group": "Cc", "property": "surface energy and band edges", "of": {"face": "(1 1 0)", "terminations": ["half a plane of As, with Cd at 0.75 Å and P at 1.48 Å beneath it as cut", "half a plane of As, with Cd at 0.64 Å beneath it as cut"]}, "method": {"name": "r²SCAN on a slab, with HSE06 for the band edges that are marked so", "program": "dft", "known_error": "In our tests on ten faces, ionisation energies were on average 0.4 eV off in HSE06 and 0.8 in r²SCAN, and up to 1.1 and 1.7 too low (MgO), and seven faces' affinities 0.3 and 0.4 eV off on average, and up to 0.9 and 1.2; the surface energy is untested."}, "notes": ["The cut leaves half of one plane on each side, and a face that ends in a whole plane can have very different values.", "The slab's two sides differ, so its energy and stress are their means, and any pair of numbers is in the order of the terminations.", "The slab is bare and stoichiometric. A learned potential (PET-OMat) chose its cut and starting positions, from which r²SCAN relaxed it, with its middle held. A reconstruction may have been missed."], "caution": "Some of these results are doubtful; see the notes after them.", "structure": {"cell": {"a": 8.302, "b": 8.304, "c": 6.871, "beta": 126.49}, "sites": [["Cd", "4a", 0, 0.1343, 0], ["Ge", "4a", 0.0128, 0.3795, 0.5005], ["As", "4a", 0.1481, 0.1378, 0.7493], ["P", "4a", 0.1182, 0.3931, 0.2513]], "relaxed_in": "r²SCAN", "starting_structure": "a calculated one from the Open Quantum Materials Database", "slab": {"atoms": 64, "thickness_A": 20.8, "surface_cell": {"a": 6.87, "b": 10.83, "gamma": 100.3}}}, "values": {"mean_surface_energy_J_per_m2": 0.7, "ionisation_energy_eV": [4.72, 4.54], "electron_affinity_eV": [4.07, 3.89], "ionisation_energy_hse06_eV": [4.88, 4.69], "electron_affinity_hse06_eV": [3.84, 3.66], "mean_tensile_surface_stress_averaged_over_directions_N_per_m": 2.0, "outer_atoms_move_out_from_slab_middle_A": [{"As": -0.3}, {"As": -0.24}]}, "ground_state": {"method": "r²SCAN", "program": "dft", "energy_above_hull_meV_per_atom": 3, "magnetic_order": "none"}, "notes_on_the_results": {"notes": ["Relaxing forms new As–P bonds of 2.43 Å.", "It moves As atoms by up to 1.2 Å, so the values are of a face that has rearranged, and may no longer end as it was cut.", "The cut breaks 5.5 Cd–As (2.65 Å), 2.7 Cd–P (2.56 Å) and 2.7 Ge–As (2.43 to 2.44 Å) bonds per nm², for the two new faces together.", "Another cut of this face gives 0.78 J/m², as the mean of its two sides.", "The remaining notes are on the crystal's structure and ground state.", "At its size, the gap in r²SCAN is typically 20 to 40% too narrow, by our tests, and can be under half the real one."]}, "run_times": {"this_property": ["The learned potential PET-OMat, first guess at the structure, which DFT may not use (8 atoms): 11 s on 4 vCPUs (Intel Xeon).", "The learned potential PET-OMat, screening and relaxations of candidate slabs, 3 runs (at most 128 atoms): from 50 s (1 face) to 2.9 min (13 faces) on 16 vCPUs (Intel Xeon), summing to 4.7 min.", "r²SCAN relaxation in a fixed cell, 11 runs (cell with vacuum): from 35 s (24 atoms, 16 k-points, 7 steps) to 7.0 min (64 atoms, 24 k-points, 7 steps) on 16 vCPUs (Intel Xeon), summing to 30 min.", "r²SCAN single point, 27 runs: from 18 s (16 atoms, 105 k-points) to 5.2 min (64 atoms, 40 k-points, cell with vacuum) on 16 vCPUs (Intel Xeon), summing to 42 min.", "r²SCAN single point, 5 runs: from 19 s (8 atoms, 175 k-points) to 65 s (24 atoms, 9 k-points, cell with vacuum) on 4 vCPUs (Intel Xeon), summing to 3.0 min.", "r²SCAN single point with band energies, 4 runs (cell with vacuum): from 78 s (40 atoms, 25 k-points, bands at 20 k-points) to 4.4 min (64 atoms, 15 k-points, bands at 22 k-points) on 16 vCPUs (Intel Xeon), summing to 11 min.", "r²SCAN single point with band energies, 2 runs (8 atoms, bands at 1 k-point): 16 s (75 k-points) and 24 s (5×5×5 k-mesh) on 4 vCPUs (Intel Xeon).", "HSE06 single point with band energies (8 atoms, 75 k-points, bands at 3 k-points): 33 s on 16 vCPUs (AMD EPYC).", "HSE06 single point, 5 runs (cell with vacuum): from 87 s (24 atoms, 9 k-points) to 7.0 min (48 atoms, 6 k-points) on 16 vCPUs (Intel Xeon), summing to 18 min.", "Together these used 29 vCPU-hours.", "These runs were for 7 cuts of its faces together."]}}